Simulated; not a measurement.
{"formula": "BaPdBi", "space_group": "P-6m2", "property": "electric field gradients and quadrupole couplings", "method": {"name": "r²SCAN+rVV10", "program": "our DFT code", "known_error": "In our tests on 74 crystals, 83 quadrupole couplings of various elements lay typically 10% from the measured ones, and within 25% four times in five, though small ones can be far off."}, "notes": ["The gradients are for atoms at rest. Vzz is the tensor's principal value of largest size. A coupling is the size of eQVzz/h, for the isotope's tabulated quadrupole moment Q (Stone, IAEA, INDC(NDS)-0833, 2021, and for Bi arXiv:2503.19488). The gradients are calculated with harder PAW data than usual, which can change the gradients at elements other than Bi by about a tenth.", "Spin–orbit coupling is left out, which can move the gradients at and beside Bi. In our tests it moved some heavy elements' by next to nothing, and Bi's in Bi₂Se₃ by over half.", "The gradient at Pd is what is left of large parts that cancel. In our repeats of gradients over 0.3 × 10²¹ V/m² that passed our other checks, our DFT code's and VASP's sizes differed by over a quarter at 3 of 36 sites of Pd and 12 of 55 of Pt."], "caution": "Some of these results are doubtful; see the notes after them.", "values": {"sites": {"Ba": {"Vzz_1e21_V_per_m2": -4.75, "asymmetry": 0.0, "isotope": "137Ba", "quadrupole_coupling_size_MHz": 27.1, "highest_NQR_line_MHz": 13.5}, "Pd": {"Vzz_1e21_V_per_m2": 5.96, "asymmetry": 0.0, "isotope": "105Pd", "quadrupole_coupling_size_MHz": 95.1, "highest_NQR_line_MHz": 28.5}, "Bi": {"Vzz_1e21_V_per_m2": -27.4, "asymmetry": 0.0, "Vzz_axis": "along c", "isotope": "209Bi", "quadrupole_coupling_size_MHz": 280, "highest_NQR_line_MHz": 46.6}}}, "structure": {"cell": {"a": 4.711, "c": 4.855}, "sites": [["Ba", "1a", 0, 0, 0], ["Pd", "1d", "1/3", "2/3", 0.5], ["Bi", "1f", "2/3", "1/3", 0.5]], "relaxed_in": "r²SCAN+rVV10", "starting_structure": "a calculated one, made by putting other elements into a structure from the Materials Project or the Crystallography Open Database and relaxing it with the learned potential PET-OMat"}, "ground_state": {"method": "r²SCAN+rVV10", "program": "our DFT code", "energy_above_hull_meV_per_atom": 0, "magnetic_order": "none"}, "notes_on_the_results": {"notes": ["By Löwdin's projections, Bi's p orbital along the axis of Vzz holds 1.32 electrons, and the two across it 1.16 each on average. These counts move charge from anions to cations, so they compare only between sites with like neighbours, and to about 0.03 electron. In our tests an imbalance of under 0.2 electron followed the gradient poorly.", "At Ba and Pd, a coarser mesh of k-points may change the gradient by up to a quarter, or by 0.04 × 10²¹ V/m² where it is small."]}, "run_times": {"this_property": ["Our DFT code, r²SCAN+rVV10 single point with electric field gradients (3 atoms, 13,248 k-points, 800 eV cutoff): 45 s on 16 vCPUs (AMD EPYC).", "Our DFT code, r²SCAN+rVV10 single point with electric field gradients (3 atoms, 17×17×17 k-mesh, 800 eV cutoff): 73 s on 4 vCPUs (AMD EPYC).", "Our DFT code, r²SCAN+rVV10 single point (3 atoms, 14×14×14 k-mesh): 25 s on 4 vCPUs (AMD EPYC).", "Together these used 19 vCPU-minutes."]}}